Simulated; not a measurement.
{"formula": "Pd7Pt2In3", "space_group": "Fmmm", "property": "plasma frequency and Fermi velocity", "method": {"name": "r²SCAN", "program": "The DFT code and BoltzTraP2 26.3.1", "known_error": "In our tests on 28 metals, its plasma frequencies missed the measured ones by 13% in the median and were mostly too high, most of all in the magnets Fe and FeSn, at 1.7 and 2.6 times the measured."}, "notes": ["BoltzTraP2 interpolated the bands from 3312 irreducible k-points. The sums over the Fermi surface are at 300 K, without spin–orbit coupling. The plasma frequency is Drude's, unscreened. All electrons are taken to have one mean free path λ, which isn't calculated. Correlations that make electrons heavier are left out."], "values": {"plasma_frequency_eV": 4.95, "rms_fermi_velocity_1e5_m_per_s": 6.11, "resistivity_times_mean_free_path_1e-16_ohm_m2": 13.0, "lowest_plasma_frequency_eV": 4.48, "highest_plasma_frequency_eV": 5.68, "resistivity_times_mean_free_path_along_best_axis_1e-16_ohm_m2": 9.88, "resistivity_times_mean_free_path_along_worst_axis_1e-16_ohm_m2": 15.5}, "structure": {"cell": {"a": 5.819, "b": 7.595, "c": 17.448}, "sites": [["Pd", "4a", 0, 0, 0], ["Pd", "8f", 0.25, 0.25, 0.25], ["Pd", "16j", 0.25, 0.25, 0.0837], ["Pt", "8i", 0, 0, 0.3339], ["In", "4b", 0, 0, 0.5], ["In", "8i", 0, 0, 0.1667]], "relaxed_in": "r²SCAN", "starting_structure": "a calculated one from the Alexandria database"}, "ground_state": {"method": "r²SCAN", "program": "dft", "energy_above_hull_meV_per_atom": 16, "magnetic_order": "none"}, "notes_on_the_results": {"notes": ["The plasma frequency is 5.68 eV along b, 4.60 along c and 4.48 along a, with a root mean square of 4.95. On their own k-mesh, these sums have 0.40 states per eV and atom at the Fermi level.", "The resistivity times λ is 9.88 × 10⁻¹⁶ Ω m² along b, 15.2 along c and 15.5 along a, with a harmonic mean of 13.0."]}, "run_times": {"this_property": ["r²SCAN single point with band energies, 13 runs (12 atoms, 256 k-points): from 12 s (bands at 77 k-points) to 46 s (bands at 485 k-points) on 16 vCPUs (AMD EPYC), summing to 6.9 min.", "BoltzTraP2, band interpolation and Boltzmann transport, 4 runs (12 atoms, 9 bands): from 12 s (77 irreducible k-points) to 23 s (1,272 irreducible k-points) on 4 vCPUs (AMD EPYC), summing to 60 s.", "BoltzTraP2, band interpolation and Boltzmann transport (12 atoms, 9 bands, 3,312 irreducible k-points): 44 s on 32 vCPUs (AMD EPYC).", "Together these used 2.3 vCPU-hours."]}}